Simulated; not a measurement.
{"material": "amorphous SiO₂/largely crystalline HfO₂ with an oxide layer of 75% Ca and 25% Sr", "family": "dipole layers between amorphous silica and largely crystalline hafnia", "design": {"dopant": "Sr", "codopant": "Ca", "share": 75}, "added_cations_1e14_per_cm2": {"Ca": 5.44, "Sr": 1.81}, "method": "Learned potentials made this structure. NEP89 quenched the two films, and PET-MAD relaxed them, and then, with every mass set to 25 u, melted the middle of the stack at 5000 K, held it at 3200 K for 4.5 ps, cooled it to 1400 K in 9 ps and then to 100 K, and relaxed it. r²SCAN at 500 eV (PAW, Γ point, dipole correction) then relaxed it for up to 12 steps, towards 0.12 eV/Å. Atoms tagged 0 stayed where the potentials put them, and those tagged 2 moved as one body. The undoped stacks' and crystalline oxides' values were calculated beforehand in the DFT code, with the same PAW files. A threshold shift is the vacuum step of a blank, which is the same stack with a layer of HfO₂, less this stack's.", "check_against_measurements": "This method missed its check: for six elements, differences between mean shifts were 0.32 V off, where 0.25 was allowed and predicting no change gives 0.44. That supports a large change's direction, and not its size. The other quantities are unchecked. No measured shift was compared for Ca. Measured with Sr alone, in other stacks: the most negative of five caps of unknown dose (Kirsch et al., Applied Physics Letters, 2008), whose shifts were 0.25 to 0.6 V in size (Sivasubramani et al., VLSI Symposium 2007).", "limits": "There is no silicon channel, gate metal or fixed charge, and the layer was put at the interface by hand. The potentials have no explicit long-range electrostatics. PET-MAD's energies favour large dipoles more than r²SCAN's do, so it probably exaggerates differences between layers. The slab's free faces can set its gap. The melt's height is fixed by an assumed volume for each oxide, which the added thickness mostly repeats.", "note": "This is one small glass. Its step scatters from glass to glass by 0.6 to 1.2 V, depending on the layer, so only the mean of many is a prediction. A state's shares are as the DFT code divides it among the atoms, and another division would give other shares.", "zero_of_the_shifts": "The blank only adds HfO₂ to HfO₂, which should shift nothing, yet its vacuum step lies 0.26 ± 0.05 V from that of the stack with no layer, for an unknown cause. So the zero of these shifts is unsure by about that much, and those from the blank were mostly more negative than the measured ones.", "threshold_shift_of_all_cells_V": {"mean": -0.994, "standard_error": 0.088, "cells": 128, "mean_from_the_stack_with_no_layer": -0.729}, "r2SCAN": {"vacuum_step_hafnia_less_silica_eV": -1.699, "slab_gap_eV": 3.826, "highest_filled_state_shares": {"O": 0.95, "Si": 0.03, "Hf": 0.0, "Ca": 0.01, "Sr": 0.01}, "lowest_empty_state_shares": {"O": 0.4, "Si": 0.0, "Hf": 0.59, "Ca": 0.01, "Sr": 0.0}, "threshold_shift_V": 0.965, "largest_force_left_eV_per_angstrom": 0.109, "dopants": {"Ca": {"effective_coordination_number": 4.89, "oxygen_bond_angstrom": 2.314, "share_of_its_oxygens_on_Si": 0.58, "share_of_its_oxygens_on_Hf": 0.58}, "Sr": {"effective_coordination_number": 4.16, "oxygen_bond_angstrom": 2.488, "share_of_its_oxygens_on_Si": 1.0, "share_of_its_oxygens_on_Hf": 0.2}}, "Si_O_Si_bridges": 40, "oxygens_on_one_Si": 16, "O_O_bonds": 0}, "structure_from_the_learned_potentials": {"cell_angstrom": [10.5, 10.5, 29.0], "elements": "O O Si O O O O O O O Si O O O Si Si O O Si Si O O Si Si O O Si O Si Si O Si Si Si Si Si O Si Si O Si O Si O O O O O Si O O O O O O Si O O O O O O O Si O O Si O O O O O O Hf Hf Hf O O O Hf O O O O O Hf O O O Hf Hf Hf O O O Hf O O O O O Hf O O O O O O O Hf O O O O Hf O Hf O O Hf Hf O O O Hf O O O O O Hf O Hf Hf Hf Hf O Hf O O O Hf O Hf O Ca O Ca Ca Sr O O Ca O O Ca O Sr O Ca", "tags": "1010001011010010111101101000001110001111111110101111000010000010000101112211222121112211111212222121121221212212111112122111222222211112111222211111111111111111", "positions_angstrom": [[8.68, 8.704, 10.148], [10.096, 2.97, 6.17], [1.146, 10.025, 11.344], [10.276, 7.886, 8.293], [8.275, 9.634, 7.65], [0.673, 5.413, 7.412], [8.259, 5.026, 10.496], [6.567, 9.819, 5.505], [1.18, 6.247, 9.838], [0.742, 0.92, 12.171], [7.968, 6.648, 6.519], [8.085, 7.61, 16.238], [10.433, 0.871, 7.714], [6.603, 4.826, 8.511], [8.414, 9.029, 15.442], [10.237, 1.318, 6.16], [4.587, 3.453, 13.354], [6.565, 2.051, 12.337], [8.114, 1.667, 12.026], [1.467, 4.988, 10.846], [8.426, 7.992, 5.663], [4.099, 2.139, 11.226], [5.294, 3.04, 12.006], [3.906, 7.888, 8.069], [4.723, 7.694, 12.125], [9.047, 0.356, 5.536], [1.273, 0.52, 8.546], [5.052, 3.951, 6.689], [8.095, 9.594, 6.037], [8.754, 8.41, 8.602], [5.797, 4.224, 11.008], [5.311, 8.011, 10.694], [3.24, 2.595, 9.9], [2.573, 0.771, 6.006], [4.541, 2.48, 7.14], [5.128, 10.182, 6.17], [2.735, 9.938, 11.55], [0.202, 1.751, 13.474], [7.729, 9.13, 11.396], [7.731, 7.938, 12.462], [6.684, 5.217, 10.08], [6.249, 9.335, 10.734], [3.17, 8.324, 15.143], [2.684, 4.091, 10.24], [1.721, 5.646, 12.285], [2.347, 10.496, 7.441], [9.142, 2.172, 13.192], [4.578, 6.407, 7.92], [9.261, 3.773, 10.146], [0.112, 4.089, 10.973], [6.206, 6.727, 10.25], [8.572, 2.405, 10.643], [7.896, 7.128, 8.088], [5.435, 1.147, 6.852], [3.135, 2.264, 6.344], [9.962, 4.317, 7.132], [8.254, 0.075, 11.898], [4.354, 2.448, 8.747], [2.32, 7.533, 7.83], [6.473, 6.124, 6.162], [8.878, 5.3, 6.409], [1.109, 0.936, 5.325], [4.127, 8.296, 9.609], [0.96, 6.769, 8.306], [9.624, 3.639, 8.579], [4.681, 8.892, 7.055], [5.628, 5.337, 7.312], [1.955, 1.774, 9.366], [3.78, 10.468, 5.246], [0.478, 8.685, 11.894], [1.211, 2.947, 13.88], [0.786, 10.082, 9.742], [5.773, 5.65, 21.743], [7.028, 2.148, 23.325], [8.646, 3.87, 18.54], [6.044, 2.136, 19.631], [8.496, 5.652, 21.93], [5.774, 2.149, 21.743], [5.736, 0.399, 23.7], [0.605, 9.082, 19.64], [5.734, 7.405, 23.699], [4.861, 5.528, 17.934], [3.541, 6.894, 14.507], [2.267, 8.21, 16.511], [0.481, 3.901, 23.691], [9.612, 7.4, 22.218], [0.324, 0.82, 14.818], [2.241, 5.118, 18.702], [7.274, 3.85, 19.985], [3.4, 0.562, 18.371], [8.599, 0.41, 18.29], [7.03, 9.147, 23.325], [7.463, 9.188, 18.185], [3.248, 2.151, 21.939], [5.776, 9.145, 21.741], [9.611, 3.9, 22.217], [0.482, 0.4, 23.692], [7.454, 5.439, 18.034], [8.498, 9.149, 21.931], [7.127, 0.428, 19.82], [10.311, 9.282, 17.809], [4.36, 7.403, 22.229], [2.964, 3.798, 16.178], [8.178, 7.398, 23.748], [2.923, 3.9, 23.751], [4.681, 7.386, 20.099], [5.735, 3.903, 23.7], [1.791, 7.556, 19.564], [8.175, 3.9, 23.743], [1.773, 9.149, 23.324], [2.324, 2.439, 18.654], [0.481, 7.4, 23.692], [4.603, 0.488, 20.136], [10.129, 3.856, 20.049], [5.975, 5.603, 19.6], [9.913, 5.616, 18.084], [0.709, 1.981, 19.657], [0.524, 5.644, 21.735], [10.062, 2.19, 18.005], [1.774, 5.648, 23.323], [7.03, 5.65, 23.324], [9.828, 0.395, 20.024], [4.659, 9.434, 18.061], [2.222, 0.456, 16.723], [9.611, 0.401, 22.219], [3.246, 9.153, 21.939], [2.922, 0.401, 23.754], [3.247, 5.652, 21.937], [0.521, 2.148, 21.737], [8.177, 0.399, 23.746], [4.362, 0.401, 22.23], [9.862, 8.65, 14.795], [8.445, 7.222, 18.17], [0.817, 9.65, 15.866], [5.971, 9.119, 19.633], [4.362, 3.903, 22.228], [7.105, 7.316, 19.698], [3.662, 3.911, 17.97], [4.68, 3.838, 20.028], [0.523, 9.146, 21.737], [8.494, 2.15, 21.93], [1.775, 2.15, 23.323], [2.92, 7.4, 23.752], [0.702, 5.823, 19.609], [8.59, 10.45, 16.304], [2.894, 4.644, 14.093], [9.755, 7.467, 19.998], [2.571, 7.776, 12.275], [6.004, 10.336, 16.298], [3.298, 0.792, 13.333], [4.484, 9.27, 15.117], [4.816, 1.998, 17.925], [3.46, 7.251, 18.17], [1.858, 0.17, 19.642], [7.096, 9.392, 14.624], [5.887, 7.664, 13.971], [7.531, 2.186, 18.025], [9.836, 6.989, 12.818], [2.064, 9.166, 14.256], [1.196, 2.466, 16.235]]}, "structure_after_r2SCAN": {"cell_angstrom": [10.5, 10.5, 29.0], "elements": "O O Si O O O O O O O Si O O O Si Si O O Si Si O O Si Si O O Si O Si Si O Si Si Si Si Si O Si Si O Si O Si O O O O O Si O O O O O O Si O O O O O O O Si O O Si O O O O O O Hf Hf Hf O O O Hf O O O O O Hf O O O Hf Hf Hf O O O Hf O O O O O Hf O O O O O O O Hf O O O O Hf O Hf O O Hf Hf O O O Hf O O O O O Hf O Hf Hf Hf Hf O Hf O O O Hf O Hf O Ca O Ca Ca Sr O O Ca O O Ca O Sr O Ca", "tags": "1010001011010010111101101000001110001111111110101111000010000010000101112211222121112211111212222121121221212212111112122111222222211112111222211111111111111111", "positions_angstrom": [[8.634, 8.708, 10.15], [10.096, 2.97, 6.17], [1.123, 9.983, 11.368], [10.276, 7.886, 8.293], [8.275, 9.634, 7.65], [0.673, 5.413, 7.412], [8.227, 4.973, 10.514], [6.567, 9.819, 5.505], [1.171, 6.242, 9.842], [0.685, 0.836, 12.25], [7.968, 6.648, 6.519], [7.984, 7.603, 16.4], [10.433, 0.871, 7.714], [6.603, 4.826, 8.511], [8.295, 9.004, 15.58], [10.237, 1.318, 6.16], [4.557, 3.372, 13.391], [6.567, 2.09, 12.289], [8.107, 1.666, 12.015], [1.454, 4.984, 10.85], [8.426, 7.992, 5.663], [4.075, 2.144, 11.219], [5.26, 3.036, 12.008], [3.906, 7.888, 8.069], [4.679, 7.619, 12.118], [9.047, 0.356, 5.536], [1.273, 0.52, 8.546], [5.052, 3.951, 6.689], [8.095, 9.594, 6.037], [8.754, 8.41, 8.602], [5.733, 4.257, 11.034], [5.288, 7.986, 10.705], [3.228, 2.602, 9.886], [2.573, 0.771, 6.006], [4.541, 2.48, 7.14], [5.128, 10.182, 6.17], [2.707, 9.906, 11.614], [0.149, 1.681, 13.542], [7.7, 9.129, 11.414], [7.699, 7.953, 12.5], [6.66, 5.205, 10.086], [6.203, 9.326, 10.8], [3.064, 8.301, 15.21], [2.676, 4.098, 10.234], [1.702, 5.605, 12.311], [2.347, 10.496, 7.441], [9.116, 2.168, 13.206], [4.578, 6.407, 7.92], [9.259, 3.749, 10.144], [0.105, 4.075, 10.97], [6.22, 6.728, 10.255], [8.609, 2.358, 10.63], [7.896, 7.128, 8.088], [5.435, 1.147, 6.852], [3.135, 2.264, 6.344], [9.962, 4.317, 7.132], [8.219, 0.071, 11.931], [4.354, 2.448, 8.747], [2.32, 7.533, 7.83], [6.473, 6.124, 6.162], [8.878, 5.3, 6.409], [1.109, 0.936, 5.325], [4.129, 8.298, 9.605], [0.96, 6.769, 8.306], [9.624, 3.639, 8.579], [4.681, 8.892, 7.055], [5.628, 5.337, 7.312], [1.943, 1.784, 9.358], [3.78, 10.468, 5.246], [0.452, 8.635, 11.902], [1.225, 2.828, 13.937], [0.803, 10.086, 9.76], [5.639, 5.62, 21.887], [6.894, 2.118, 23.468], [8.498, 3.848, 18.691], [5.9, 2.113, 19.771], [8.362, 5.622, 22.073], [5.64, 2.119, 21.886], [5.602, 0.369, 23.843], [0.461, 9.061, 19.772], [5.6, 7.375, 23.842], [4.716, 5.496, 18.086], [3.434, 6.882, 14.54], [2.174, 8.168, 16.585], [0.347, 3.871, 23.834], [9.478, 7.371, 22.361], [0.172, 0.791, 14.923], [2.098, 5.089, 18.841], [7.142, 3.828, 20.14], [3.266, 0.542, 18.51], [8.454, 0.391, 18.429], [6.896, 9.117, 23.468], [7.335, 9.15, 18.361], [3.114, 2.121, 22.082], [5.642, 9.116, 21.885], [9.476, 3.87, 22.36], [0.348, 0.37, 23.835], [7.311, 5.415, 18.184], [8.364, 9.12, 22.074], [6.986, 0.409, 19.961], [10.208, 9.286, 17.927], [4.226, 7.373, 22.372], [2.834, 3.798, 16.291], [8.043, 7.369, 23.891], [2.788, 3.871, 23.894], [4.54, 7.358, 20.235], [5.6, 3.873, 23.843], [1.644, 7.535, 19.686], [8.041, 3.871, 23.887], [1.639, 9.119, 23.468], [2.184, 2.418, 18.794], [0.346, 7.37, 23.835], [4.46, 0.468, 20.272], [9.988, 3.826, 20.187], [5.834, 5.578, 19.746], [9.779, 5.599, 18.231], [0.568, 1.95, 19.792], [0.39, 5.615, 21.878], [9.931, 2.147, 18.139], [1.64, 5.618, 23.467], [6.895, 5.621, 23.468], [9.688, 0.364, 20.167], [4.523, 9.409, 18.193], [2.09, 0.442, 16.856], [9.477, 0.371, 22.362], [3.112, 9.123, 22.082], [2.788, 0.371, 23.897], [3.112, 5.622, 22.081], [0.387, 2.118, 21.88], [8.043, 0.369, 23.89], [4.228, 0.371, 22.374], [9.743, 8.642, 14.929], [8.312, 7.194, 18.329], [0.724, 9.624, 15.971], [5.831, 9.087, 19.772], [4.228, 3.873, 22.371], [6.968, 7.284, 19.856], [3.518, 3.885, 18.097], [4.537, 3.809, 20.167], [0.389, 9.116, 21.88], [8.36, 2.12, 22.074], [1.641, 2.12, 23.466], [2.786, 7.371, 23.896], [0.567, 5.796, 19.748], [8.406, 10.423, 16.453], [2.858, 4.591, 14.141], [9.615, 7.45, 20.136], [2.538, 7.743, 12.346], [5.868, 10.293, 16.413], [3.22, 0.828, 13.354], [4.38, 9.242, 15.187], [4.673, 1.98, 18.06], [3.315, 7.228, 18.3], [1.72, 0.144, 19.768], [6.992, 9.349, 14.734], [5.801, 7.684, 13.975], [7.385, 2.173, 18.18], [9.776, 6.999, 12.901], [1.957, 9.162, 14.343], [1.083, 2.432, 16.34]]}, "run_times": ["melt and quench of 2 cells with the learned potential PET-MAD, 64 runs (160 atoms): 1,913 to 5,039 s each on 4 vCPUs (AMD EPYC, Intel Xeon).", "r²SCAN relaxation, 128 runs (160 atoms): 140 to 830 s each on 16 vCPUs (AMD EPYC, Intel Xeon).", "HSE06 single point, 4 runs (160 atoms): 437 to 638 s each on 16 vCPUs (AMD EPYC)."]}